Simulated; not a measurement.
{"property": "core-level binding energies and their shifts (XPS)", "surface": "bare Ru(0001)", "species": "O2 (oxygen), after a reaction on the surface. It is split into 2 × O (bonded to the surface's Ru). Within the adsorbate 1 O–O bond opened.", "structure_from": "r²SCAN+rVV10 in our DFT code relaxed it, after a search with a learned potential. That search was for the whole adsorbate and met this product on the way, so other products may lie lower, and the barrier to it wasn't calculated. In that functional it lies at -6.03 eV from the clean slab and the free adsorbate.", "series": ["Core levels of the products of the adsorption of light diatomic gases on bare Ru(0001), changing the molecule", "Core levels of the products of the adsorption of oxidants on bare Ru(0001), changing the oxidant", "Core levels of the products of the adsorption of O2 on the close-packed faces of bare metals, changing the metal", "Core levels of the products of the adsorption of O2 on the metals, nitrides and oxides that meet in selective deposition, changing the surface", "Core levels of the products of the adsorption of O2 on Ru(0001), changing how the surface is ended"], "slab": "The slab was cut from the bulk crystal, with 4 atomic layers. The lowest 2 are held at the bulk's places. Here its cell has 64 Ru and 2 O in all, on 1.01 nm², which makes 0.99 of the added species per nm².", "definition": "A binding energy is the energy that takes one electron out of that atom's core shell, with the other electrons relaxed and the nuclei held, as in the main line of an X-ray photoelectron spectrum (XPS). It counts from the Fermi level. For a shift from a gas, the clean face's work function is added. A shift is this line less the other, so that a positive one is a higher binding energy. Its initial-state part is the change in the depth of the shell's Kohn–Sham level without a hole, and its final-state part is the rest, which is negative where the hole is better screened. Satellites, multiplets and vibrations are left out.", "method": "Plane-wave PAW DFT in VASP 6.6.1, in r²SCAN, RPBE and PBEsol, all on that one structure, with a cutoff of 450 eV, real-space projectors, Gaussian smearing of 0.15 eV, a shifted 3×3 mesh, and the Coulomb kernel cut off across the vacuum. The PAW files are Ru and O. Each energy is the difference of two self-consistent total energies, with and without the hole (ΔSCF). The hole is spherical and has no spin, and the rest of the core is frozen. The runs have no spin. The electron goes to the Fermi level. Our own classical correction, for a charge and its mirror image with the calculated dipole, takes out the repulsion of the hole's periodic images. Charges are Bader's, from critic2, and count the hole's own. They're only a rough guide to a shift, since a hole makes its atom's basin swell, and the border between two atoms of one element moves easily. So a species' gain of Bader electrons overstates what the hole draws from the slab, most of all where its atom is bonded to the surface. A bond here is a distance within about 0.4 Å of the sum of two covalent radii.", "scale": "The calculation gives only differences, so each functional is made to match one measured line of each element, which no shift depends on: O 1s at 539.9 eV in H2O gas (as given by Ozaki et al., 2016); Ru 3d5/2 at 280 eV from the Fermi level in ruthenium (as given by the X-Ray Data Booklet).", "known_errors": "Our lab check was on faces of metals, clean and with atoms or small molecules. r²SCAN missed 19 measured shifts of the substrate's own top atoms by 0.07 eV on average, or 20% of their mean size (RPBE by 0.06 eV and PBEsol by 0.06 eV), and by 0.1 at most, and had the right sign in 15 of the 15 of 0.2 eV or more. It missed 34 binding energies by 0.20 eV on average, or 0.05% (RPBE by 0.26 eV and PBEsol by 0.27 eV), and by 0.7 at most. In a change of those from one species or surface to another it missed by 0.29 eV, or 23% of the changes' mean size. That met our own marks. On the molecules by which we chose the PAW files, r²SCAN's shifts differed on average from those of all-electron PySCF, whose whole core relaxes, by 0.03 eV for O (2%; 8 molecules; 0.05 eV in the final-state part alone) and 0.34 eV for Ru (5%; 3 molecules; 0.07 eV in the final-state part alone). In tests on Al, Cu or Ru, a line moved by 0.02 eV on average and 0.07 at most with the holes twice as far apart, at the same coverage (6 holes, in PBEsol); by 0.01 eV on average and 0.02 at most with a finer k-mesh (6 holes, in PBEsol); by 0.04 eV on average and 0.14 at most with a cutoff of 600 eV and exact projectors (6 holes, in r²SCAN). At the top of a tall species the holes' distance moved one by 0.11 eV. No thicker slab of a metal was tested. No shift of a surface species from a free molecule was checked against measurements, and such a one also has the error of the face's vacuum level. The lines are for this coverage, and include the field of the species in the other cells. In three PBEsol tests outside metals, a quarter of the coverage moved a line by 0.14 to 0.37 eV, or 14 to 27% of the species' change to the vacuum level. A line also depends on its structure: bonds 0.02 Å shorter moved one molecule's Hf 4f by 0.22 eV.", "substrate": {"about": "Its own lines are of a hole in a supercell of 96 atoms of the bulk crystal, at the slab's calculated lattice. The scales' crystals have lattices of their own, so even a pure metal's line can differ a little from the one that sets its scale.", "binding_energy_eV": {"Ru 3d5/2": {"r²SCAN": 279.99, "RPBE": 280.0, "PBEsol": 279.99}}, "clean_face's_work_function_eV": {"r²SCAN": 5.05, "RPBE": 4.87, "PBEsol": 5.17}, "work_function_with_the_species_in_r²SCAN_eV": 5.2}, "lines": [{"line": "O 1s", "atom": "O1", "which_is": "O, bonded to 3 Ru of the surface", "atoms_like_it_with_itself": 2, "bond_lengths_ang": {"surface Ru": [1.97, 1.98, 2.02]}, "height_over_the_clean_face's_outermost_heavy_atom_ang": 1.2, "binding_energy_eV": {"r²SCAN": 530.15, "RPBE": 530.27, "PBEsol": 530.49}, "shifts": [{"from": "free H2O's O bonded to 2 H", "eV": {"r²SCAN": -4.7, "RPBE": -4.76, "PBEsol": -4.24}, "initial-state_part_in_r²SCAN_eV": 1.8, "final-state_part_in_r²SCAN_eV": -6.5}], "in_r²SCAN": {"bader_charge_without_and_with_the_hole_e": [-0.83, -0.64], "species'_gain_of_bader_electrons_with_the_hole": 0.82, "correction_for_the_hole's_images_already_included_eV": 0.0}}, {"line": "Ru 3d5/2", "atom": "Ru2", "which_is": "surface Ru bonded to 9 Ru, and to 2 O of the species", "atoms_like_it_with_itself": 1, "bond_lengths_ang": {"Ru": "2.61 to 2.84", "species O": [2.02, 2.03]}, "height_over_the_clean_face's_outermost_heavy_atom_ang": 0.1, "binding_energy_eV": {"r²SCAN": 280.15, "RPBE": 280.13, "PBEsol": 280.15}, "shifts": [{"from": "the substrate's own line", "eV": {"r²SCAN": 0.15, "RPBE": 0.14, "PBEsol": 0.15}, "initial-state_part_in_r²SCAN_eV": 0.28, "final-state_part_in_r²SCAN_eV": -0.13}], "in_r²SCAN": {"bader_charge_without_and_with_the_hole_e": [0.43, 0.11], "correction_for_the_hole's_images_already_included_eV": 0.0}}, {"line": "Ru 3d5/2", "atom": "Ru3", "which_is": "surface Ru bonded to 9 Ru, and to O of the species", "atoms_like_it_with_itself": 4, "bond_lengths_ang": {"Ru": "2.57 to 2.84", "species O": [1.98]}, "height_over_the_clean_face's_outermost_heavy_atom_ang": 0.1, "binding_energy_eV": {"r²SCAN": 279.97, "RPBE": 279.96, "PBEsol": 279.97}, "shifts": [{"from": "the substrate's own line", "eV": {"r²SCAN": -0.03, "RPBE": -0.04, "PBEsol": -0.03}, "initial-state_part_in_r²SCAN_eV": 0.06, "final-state_part_in_r²SCAN_eV": -0.09}], "in_r²SCAN": {"bader_charge_without_and_with_the_hole_e": [0.23, -0.08], "range_of_the_like_atoms'_initial-state_shifts_from_this_one_eV": [-0.01, 0.06], "correction_for_the_hole's_images_already_included_eV": 0.0}}], "agreement_of_the_functionals": {"shifts_whose_sign_they_agree_on": 2, "shifts_whose_sign_they_disagree_on": 0, "other_shifts_within_0.1_eV_of_zero_in_one_or_more": 1, "their_mean_span": "0.18 eV, or 11% of the shifts' mean size"}, "clean_face's_top_atoms'_binding_energies_in_r²SCAN_eV": ["Ru bonded to 9 Ru, 0.0 Å deep: 279.65", "Ru bonded to 12 Ru, 2.0 Å deep: 280.16"], "structure": {"about": "In Å, with z along the outward normal. The atoms with lines are numbered, and the rest of the species and the slab's nearest atoms follow.", "cell_ang": [[10.788, 0.0, 0.0], [-5.394, 9.343, 0.0], [0.0, 0.0, 18.0]], "atoms": ["O1 0.00 0.00 0.00", "Ru2 1.44 -0.88 -1.12", "Ru3 0.07 1.60 -1.16", "O 2.89 -0.01 0.00", "Ru 4.22 -0.88 -1.16", "Ru -1.33 -0.88 -1.16", "Ru 2.83 1.60 -1.16", "Ru -1.25 2.28 -3.26", "Ru 1.45 2.27 -3.25", "Ru -1.24 3.83 -1.22", "Ru 1.45 3.80 -1.22", "Ru 1.45 -2.38 -3.25", "Ru 0.11 -0.07 -3.30", "Ru 0.11 -3.20 -1.23", "Ru 2.79 -0.07 -3.29", "Ru 2.78 -3.20 -1.23", "Ru -2.64 1.52 -1.23", "Ru -5.25 1.53 -1.23"]}, "run_times": ["the ground state of a slab in VASP, in PBEsol and then RPBE and then r²SCAN (66 atoms): 822 s on 16 vCPUs (AMD EPYC).", "a core hole of a slab in VASP, in PBEsol and then RPBE and then r²SCAN, 3 runs (66 atoms): 1,065 to 1,900 s each on 16 vCPUs (AMD EPYC, Intel Xeon)."]}